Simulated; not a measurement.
{"formula": "CsHS2O7", "space_group": "P-1", "property": "orbital make-up of the electronic states", "method": {"name": "r²SCAN, with Löwdin's projections of the states", "program": "our DFT code", "known_error": "In our tests on 61 crystals, our DFT code and VASP agreed within 0.05 eV on a centre and 1 point on a share nine times in ten, but another choice of orbitals often changes a share by 10 to 60% of itself, and typically moves a centre by 0.1 eV, or by 0.3 for an early metal's d and 0.7 for a metal's p."}, "notes": ["Our DFT code projects the states on free atoms' orbitals, made orthogonal by Löwdin's method, and our own script averages over energy, so counts and shares are approximate.", "A shell's centre is the mean energy of the middle 80% of its filled states, over all its element's atoms, and its marks are the means around their 10% and 90% points. Its count includes its share of the bonds, so a formally empty shell has one too.", "Energies are from the valence-band top, and states are counted down to −12 eV, or −17 for Cs 5p. A shell may have gaps between its marks, so its centre is a mean and needn't be a level. Weight in a distant band can pull a mark far out, and the centre too.", "The shares of the highest filled and the lowest empty state are means over any states that are degenerate with them. Those within 0.3 eV can differ, since a flatter band nearby can outweigh that state.", "The empty d shell of Cs isn't projected on, so the other atoms' shares take in part of that weight.", "These states are calculated without spin–orbit coupling, which would split Cs 5p.", "The remaining notes are on the crystal's structure and ground state.", "The gap in r²SCAN is typically 20 to 30% too narrow, by our tests."], "caution": "Some of these results are doubtful; see the notes after them.", "structure": {"cell": {"a": 5.422, "b": 7.992, "c": 8.808, "alpha": 93.66, "beta": 103.41, "gamma": 106.1}, "sites": [["Cs", "2i", 0.202, 0.3117, 0.1364], ["H", "2i", 0.1856, 0.8902, 0.3453], ["S", "2i", 0.1506, 0.3056, 0.6175], ["S", "2i", 0.482, 0.1383, 0.8208], ["O", "2i", 0.1001, 0.8534, 0.4339], ["O", "2i", 0.157, 0.4047, 0.7606], ["O", "2i", 0.1847, 0.3893, 0.4831], ["O", "2i", 0.2399, 0.0318, 0.849], ["O", "2i", 0.3524, 0.9589, 0.2282], ["O", "2i", 0.3731, 0.7085, 0.0641], ["O", "2i", 0.3903, 0.2202, 0.6521]], "relaxed_in": "r²SCAN", "starting_structure": "a calculated one from the Materials Project"}, "values": {"filled_shells": {"Cs 5p": {"electrons_per_atom": 6.0, "centre_eV": -5.08, "lower_mark_eV": -5.8, "upper_mark_eV": -4.2}, "H 1s": {"electrons_per_atom": 0.4, "centre_eV": -8.71, "lower_mark_eV": -11.1, "upper_mark_eV": -4.0}, "S 3p": {"electrons_per_atom": 1.4, "centre_eV": -6.36, "lower_mark_eV": -10.6, "upper_mark_eV": -3.2}, "O 2p": {"electrons_per_atom": 4.8, "centre_eV": -2.89, "lower_mark_eV": -7.2, "upper_mark_eV": -0.6}}, "shares_within_0.3_eV_of_the_valence_band_top_percent": {"O 2p": 99, "the rest": 1}, "shares_within_0.3_eV_of_the_conduction_band_bottom_percent": {"O 2p": 13, "H 1s": 4, "S 3p": 3, "the rest": 80}, "shares_of_the_highest_filled_state_percent": {"O 2p": 98, "the rest": 1}, "shares_of_the_lowest_empty_state_percent": {"O 2p": 11, "H 1s": 4, "S 3p": 2, "the rest": 83}}, "ground_state": {"method": "r²SCAN", "program": "our DFT code", "energy_above_hull_meV_per_atom": 0, "magnetic_order": "none"}, "notes_on_the_results": {"notes": ["What a shell has below the lowest energy that is counted, as in the 2s bands of N, O and F, is left out, so its count can be short. That limit may run through a band here, so the marks and centres of H 1s and S 3p may depend on it.", "The highest energy at which Cs 5p holds most of the states is −4.92 eV, with no empty range between that and the next filled states.", "The rest of the states lies in shells that aren't named, such as most elements' outer s, or in no orbital, as between the atoms. At the conduction-band bottom it is so large that the named shells are a poor description. Most metals' empty p shells aren't projected on, so their neighbours' counts and shares take in part of that weight."]}, "run_times": {"this_property": ["Our DFT code, r²SCAN single point with density of states (22 atoms, 60 k-points, 616-point k-mesh for the density of states): 47 s on 16 vCPUs (AMD EPYC)."]}}